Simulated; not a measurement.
{"defect": "interstitial O", "place": "0.1 Å into the orthorhombic Hf₀.₅Zr₀.₅O₂ from interface 1, orthorhombic Hf₀.₅Zr₀.₅O₂(100) under amorphous SiO₂", "stack": "orthorhombic Hf₀.₅Zr₀.₅O₂(100) on amorphous SiO₂", "series": ["interstitial O in a stack of orthorhombic Hf₀.₅Zr₀.₅O₂(100) on amorphous SiO₂, by its depth at interface 1, orthorhombic Hf₀.₅Zr₀.₅O₂(100) under amorphous SiO₂"], "model": "The clean cell has 261 atoms and is 11.3 × 11.3 Å in the plane. It repeats 13 Å of orthorhombic Hf₀.₅Zr₀.₅O₂ and 13 Å of amorphous SiO₂, with no vacuum. The periodic stack has 13 Å of orthorhombic Hf₀.₅Zr₀.₅O₂(100), at its own lattice, and 13 Å of amorphous SiO₂, with two abrupt interfaces and no hydrogen. The crystal's longest axis is normal to the interfaces, so it is polarised along them, and not across them. The glass was melted and quenched between the crystal's faces, with springs to keep the crystal whole, on the learned potential NEP89, and then annealed on the learned potential PET-MAD, while a restraint kept the layers from polarising along the normal. This one was chosen from 8 that r²SCAN relaxed, by their energies, gaps, built-in fields and odd coordinations. It was made with Hf, of which Zr then replaced half, in an ordered pattern. r²SCAN aged it by keeping whichever of 252 local disturbances lowered it, and relaxed its atoms and its period. It is one model of many possible local structures.", "method": "Plane-wave PAW DFT in our DFT code, with waves that fade out about a cutoff of 510 eV and end at 561, the one k-point (¼, ¼, ¼) and 0.01 eV of Gaussian smearing. The meta-GGA r²SCAN and the screened hybrid HSE06 each relaxed all the atoms, at a fixed lattice. The learned potential PET-MAD, which knows no charge, relaxed 74 starts near this site and proposed 20 forms. Rough neutral single points, and then the relaxed states' orbitals, suggested which charges could be stable with the Fermi level between about -0.6 and 6.9 eV on HSE06's scale below. No charge past ±4 was tried, nor past ±2 in a cell that differs from the clean one only by an O atom or an added H. r²SCAN relaxed the likeliest forms, and some that were built by rule, with the charge +2, +1, 0, −1 or −2. In each charge that it held, it also relaxed any new form among the lowest two that another learned potential found from those forms and 32 or more distortions. That search had two rounds, whose starts and forms are counted together, repeats included. The second had more and other distortions, and handed up to twice as many forms to r²SCAN. HSE06 relaxed the lowest of them and further starts, with the charge +2, +1, 0, −1 or −2. Each charge's lowest state was then solved again, in every functional, with a free spin and a search for lower electronic states. A charge counts only if it stays at the defect. Its periodic images are removed by this study's own solution of Komsa and Pasquarello's model, with a Gaussian charge and a fitted dipole between layers of calculated permittivity, lined up at the far atoms. As a check, HSE06 relaxed each state again in a cell of twice the area, without that search. A layer's band edges are calculated apart, in the same functional on a k-mesh, and lined up by the potential at its inner atoms. They are the bulk material's, and lack a thin layer's confinement, though a monolayer's are those of the lone sheet. A crystal's have r²SCAN's shift from spin–orbit coupling, which nothing else has, and a glass's lie in the tails of its bands. No energy has vibrations or temperature.", "known_errors": "Against 10 measured levels of dangling bonds at Si and SiC under SiO₂, HSE06 was 0.58 eV off on average (28% of the gap). That failed our check, as it did no better between like cases than predicting no change. On Si its +1/0 levels were on average 0.31 eV too low (28%), and its 0/−1 levels 0.13 eV too high (12%). On SiC those of a C adatom over a second-layer C, which may not be the measured centre, were 2.01 eV too high (62%). Against 46 measured levels of main-group defects in bulk crystals, placed in the middle of such stacks' channels, HSE06 gave a value for 43, and was 0.13 eV off on average (7% of the gap). That missed our marks, but beat predicting no change between like cases. Against 24 measured levels of transition metals placed likewise, HSE06 was 0.18 eV off on average (13% of the gap). That passed our check. Against 9 measured levels in insulators, which are less surely assigned, HSE06 gave a value for 7, and was 0.54 eV off on average (8% of the insulator's calculated gap), mostly too low. That missed our marks, but beat predicting no change between like cases. Against 36 measured valence offsets at insulators, HSE06 was 0.73 eV off on average (36% of their size), mostly too low. That missed our marks, but beat predicting no change between like cases. HSE06's isotropic hyperfine couplings were a median of 22% from 9 measured ones. That missed our marks, but beat predicting no change between like cases. A 4×4 k-mesh moved r²SCAN's formation energies of seven defects by up to 0.03 eV (about 1%) in a stack on Si that is 12 Å wide, and a Si vacancy's by 0.18 eV (about 5%) in one of 11 Å. The search for forms had one round unless the method says two, and it can miss a lower one, above all in a glass. After one round, a harder search put some charge over 0.1 eV lower in r²SCAN in 18 of 70 random defects, by 0.55 eV on average (19% of those formation energies) and up to 1.3. After two, a third round did so in 8 of 50 others, by 0.47 eV on average (23% of those formation energies) and up to 1.0. A state with fewer than two unpaired electrons had our DFT code's light search for lower electronic states, and its standard one lowered none of 180 such states. In 139 defects, VASP's r²SCAN levels on the same structures differed by 0.02 eV on average (0.8% of the first layer's HSE06 gap).", "notes": ["In charge 0 the atoms ended in different forms in HSE06 and r²SCAN, so part of their difference is one of structure.", "In HSE06's charge +1 and 0 the added atom has displaced one of the stack's own, which leaves O121 as the interstitial. ", "In HSE06's charge −1 and −2 the added atom has pushed one of the stack's own over 2 Å away. The place given is the added atom's, and the trap may lie several Å from it."], "conventions": "Edges, levels and orbitals count from each functional's own valence edge of orthorhombic Hf₀.₅Zr₀.₅O₂, where that layer comes nearest to the defect. A formation energy has the Fermi level there, and exchanges atoms with O₂ molecules. Atoms keep their numbers in the clean stack. The near atoms' places count from the defect's centre, with z across the layers. Each is at its periodic image nearest that, so a bond may cross the cell's edge. An IAO charge is an atom's charge in our DFT code's intrinsic atomic orbitals. A distortion includes any shift of whole layers against each other, which so small a cell can exaggerate.", "band_edges_eV": {"HSE06": {"orthorhombic Hf₀.₅Zr₀.₅O₂": {"valence": 0.0, "conduction": 5.57}, "amorphous SiO₂": {"valence": -0.59, "conduction": 6.88}}, "HISS": {"orthorhombic Hf₀.₅Zr₀.₅O₂": {"valence": 0.0, "conduction": 6.44}, "amorphous SiO₂": {"valence": -0.64, "conduction": 7.9}}, "TASK": {"orthorhombic Hf₀.₅Zr₀.₅O₂": {"valence": 0.0, "conduction": 5.2}, "amorphous SiO₂": {"valence": -0.59, "conduction": 7.91}}, "r²SCAN": {"orthorhombic Hf₀.₅Zr₀.₅O₂": {"valence": 0.0, "conduction": 4.45}, "amorphous SiO₂": {"valence": -0.51, "conduction": 5.86}}, "G₀W₀ from HSE06, in the bulk crystal, on HSE06's scale, with no like correction to the defect's levels": {"known_error": "G₀W₀'s edges aren't shown to be better than the hybrids'. It has no vertex terms or vibrations, its gap of Si is 1.41 eV, or 26% over the 1.12 measured at room temperature, and a start from r²SCAN made seven crystals' gaps 6 to 15% narrower.", "orthorhombic Hf₀.₅Zr₀.₅O₂": {"valence": -0.77, "conduction": 5.62}}}, "lowest held charges as the Fermi level rises through the gap of orthorhombic Hf₀.₅Zr₀.₅O₂": {"HSE06": ["+1", "0", "−2"], "HISS": ["+1", "0", "−2"], "TASK": ["+1", "−2"], "r²SCAN": ["+1", "0", "−2"]}, "charge_transition_levels": [{"charges": "+1/0", "eV": {"HSE06": 1.77, "HISS": 2.35, "TASK": 1.34, "r²SCAN": 0.97}, "against orthorhombic Hf₀.₅Zr₀.₅O₂": {"in the gap": ["HSE06", "HISS", "TASK", "r²SCAN"]}, "in_HSE06": {"both_charges_can_be_the_lowest": true, "mass_weighted_distortion_angstrom_root_u": 13.3, "note": "The two charges differ in their bonds, so the distortion and any relaxation energy include that rebonding, which may have a barrier.", "from the edges of orthorhombic Hf₀.₅Zr₀.₅O₂, eV": {"over_valence": 1.77, "under_conduction": 3.79}, "from the edges of amorphous SiO₂, eV": {"over_valence": 2.37, "under_conduction": 5.11}, "at the fixed atoms of charge +1": {"vertical_level_eV": 3.74, "relaxation_energy_eV": 1.97}, "eV in a cell of twice the area": 1.78}}, {"charges": "0/−1", "eV": {"HSE06": 2.71, "HISS": 3.32, "TASK": 1.71, "r²SCAN": 1.72}, "against orthorhombic Hf₀.₅Zr₀.₅O₂": {"in the gap": ["HSE06", "HISS", "TASK", "r²SCAN"]}, "in_HSE06": {"both_charges_can_be_the_lowest": false, "mass_weighted_distortion_angstrom_root_u": 11.2, "note": "The two charges differ in their bonds, so the distortion and any relaxation energy include that rebonding, which may have a barrier.", "from the edges of orthorhombic Hf₀.₅Zr₀.₅O₂, eV": {"over_valence": 2.71, "under_conduction": 2.85}, "from the edges of amorphous SiO₂, eV": {"over_valence": 3.31, "under_conduction": 4.17}, "eV in a cell of twice the area": 2.72}}, {"charges": "0/−2", "eV": {"HSE06": 2.12, "HISS": 2.74, "TASK": 1.14, "r²SCAN": 1.27}, "against orthorhombic Hf₀.₅Zr₀.₅O₂": {"in the gap": ["HSE06", "HISS", "TASK", "r²SCAN"]}, "in_HSE06": {"both_charges_can_be_the_lowest": true, "mass_weighted_distortion_angstrom_root_u": 13.5, "note": "The two charges differ in their bonds, so the distortion and any relaxation energy include that rebonding, which may have a barrier.", "from the edges of orthorhombic Hf₀.₅Zr₀.₅O₂, eV": {"over_valence": 2.12, "under_conduction": 3.45}, "from the edges of amorphous SiO₂, eV": {"over_valence": 2.71, "under_conduction": 4.76}, "eV in a cell of twice the area": 2.11}}, {"charges": "−1/−2", "eV": {"HSE06": 1.53, "HISS": 2.15, "TASK": 0.57, "r²SCAN": 0.81}, "against orthorhombic Hf₀.₅Zr₀.₅O₂": {"in the gap": ["HSE06", "HISS", "TASK", "r²SCAN"]}, "in_HSE06": {"both_charges_can_be_the_lowest": false, "mass_weighted_distortion_angstrom_root_u": 6.5, "note": "The two charges differ in their bonds, so the distortion and any relaxation energy include that rebonding, which may have a barrier.", "from the edges of orthorhombic Hf₀.₅Zr₀.₅O₂, eV": {"over_valence": 1.53, "under_conduction": 4.04}, "from the edges of amorphous SiO₂, eV": {"over_valence": 2.12, "under_conduction": 5.35}, "at the fixed atoms of charge −1": {"vertical_level_eV": 3.9, "relaxation_energy_eV": 2.37}, "eV in a cell of twice the area": 1.49}}], "U = E(q+1) + E(q−1) − 2E(q), in eV, by q": {"0": {"HSE06": 0.94, "HISS": 0.97, "TASK": 0.37, "r²SCAN": 0.75}, "−1": {"HSE06": -1.18, "HISS": -1.16, "TASK": -1.13, "r²SCAN": -0.91}}, "charge_states": [{"charge": "+1", "formation_energy_eV": {"HSE06": -0.76, "HISS": -1.38, "r²SCAN": -0.09}, "in_HSE06": {"net_spin_moment_mu_B": 1, "atoms": [{"atom": "O262", "bonds_angstrom": {"Hf46": 2.025, "Zr41": 2.138, "Hf37": 2.218}, "bond_angles_degrees": [102.8, 115.5, 140.0], "iao_charge": -0.81}, {"atom": "O121", "bonds_angstrom": {"O243": 1.306, "Hf46": 2.293}, "bond_angles_degrees": [68.2], "iao_charge": -0.1, "iao_charge_in_the_clean_stack": -0.8}, {"atom": "O243", "bonds_angstrom": {"O121": 1.306, "Hf46": 2.178, "Zr42": 2.236}, "bond_angles_degrees": [77.9, 122.0, 132.1], "iao_charge": -0.27, "iao_charge_in_the_clean_stack": -0.7}, {"atom": "Hf37", "bonds_angstrom": {"O83": 2.051, "O80": 2.112, "O98": 2.117, "O107": 2.165, "O262": 2.218, "O118": 2.234, "O66": 2.235}, "iao_charge": 1.56, "iao_charge_in_the_clean_stack": 1.55}, {"atom": "Zr41", "bonds_angstrom": {"O92": 2.091, "O120": 2.113, "O214": 2.122, "O107": 2.128, "O262": 2.138, "O190": 2.152, "O241": 2.372}, "iao_charge": 1.64, "iao_charge_in_the_clean_stack": 1.62}, {"atom": "Hf46", "bonds_angstrom": {"O117": 2.022, "O262": 2.025, "O233": 2.04, "O225": 2.105, "O243": 2.178, "O103": 2.239, "O121": 2.293}, "iao_charge": 1.56, "iao_charge_in_the_clean_stack": 1.56}, {"atom": "O98", "bonds_angstrom": {"Hf37": 2.117, "Zr31": 2.119, "Zr42": 2.214}, "bond_angles_degrees": [104.8, 123.9, 128.5], "iao_charge": -0.82, "iao_charge_in_the_clean_stack": -0.81}], "new_bonds_angstrom": {"Hf37–O262": 2.22, "Zr41–O262": 2.14, "Hf46–O262": 2.02, "O121–O243": 1.31}, "broken_bonds_angstrom": {"Hf37–O121": 4.41, "Zr41–O121": 4.04, "Hf46–O98": 2.84}, "largest_move_of_a_host_atom_angstrom": {"within 5 Å": 2.78, "beyond": 0.16}, "hirshfeld_spins": {"O121": 0.62, "O243": 0.32}, "hyperfine_couplings_MHz": [{"atom": "O121", "isotope": "O-17", "isotropic": -49.3, "principal_values": [-279.0, 62.8, 68.4]}, {"atom": "O243", "isotope": "O-17", "isotropic": -36.7, "principal_values": [-157.4, 21.2, 26.1]}, {"atom": "Zr42", "isotope": "Zr-91", "isotropic": -5.5, "principal_values": [-10.4, -3.3, -2.6]}, {"atom": "O98", "isotope": "O-17", "isotropic": -2.1, "principal_values": [-5.3, -0.6, -0.4]}], "localised_orbitals": [{"eV": 3.03, "spin": "down", "filling": 0.0, "share_on_the_near_atoms": 0.92, "largest_shares": {"O121": 0.59, "O243": 0.3}}], "included_correction_for_periodic_images_eV": 0.04, "near_atoms_angstrom": {"O262": [-0.1, -0.05, 0.16], "Hf46": [1.02, -1.66, 0.68], "Zr41": [-0.21, 2.05, 0.51], "Hf37": [-1.35, -0.31, -1.66], "O107": [-1.95, 1.46, -0.57], "O92": [1.04, 2.12, -1.16], "O83": [0.49, -0.48, -2.55], "O98": [-1.16, -2.32, -1.02], "O214": [1.63, 1.75, 1.52], "O103": [2.58, -1.0, -0.78], "O121": [-0.38, -1.46, 2.49], "O243": [-0.81, -2.36, 1.64], "Zr35": [2.21, 0.68, -2.05], "O233": [2.49, -0.7, 1.72], "O118": [-3.16, -0.75, -0.43], "O241": [-1.79, 1.61, 2.23], "O117": [1.36, -3.17, -0.61], "Si169": [2.41, 0.72, 2.48], "Zr42": [-2.73, -2.58, 0.52], "O66": [-1.65, 1.21, -3.27], "O120": [-0.86, 3.74, -0.59], "O225": [1.63, -3.22, 1.95], "O190": [-0.47, 3.6, 1.98], "O80": [-2.76, -1.06, -3.04], "Zr31": [-0.13, -3.82, -2.11]}}, "change of HSE06's formation energy in a cell of twice the area, eV": 0.0, "higher_forms_without_the_electronic_search": {"HSE06": [{"eV_higher": 0.17, "net_spin_moment_mu_B": 1, "new_bonds_angstrom": {"Hf37–O262": 2.2, "Zr41–O262": 2.11, "Zr42–O121": 2.26, "Hf46–O262": 2.02, "O121–O243": 1.3}, "broken_bonds_angstrom": {"Hf37–O121": 3.66, "Zr41–O121": 4.08, "Hf46–O243": 3.05}}], "r²SCAN": [{"eV_higher": 0.18, "net_spin_moment_mu_B": 1, "new_bonds_angstrom": {"Hf37–O262": 2.2, "Zr41–O262": 2.12, "Zr42–O121": 2.27, "Hf46–O262": 2.01, "O121–O243": 1.33}, "broken_bonds_angstrom": {"Hf37–O121": 3.67, "Zr41–O121": 4.09, "Hf46–O243": 3.02}}]}}, {"charge": "0", "formation_energy_eV": {"HSE06": 1.01, "HISS": 0.97, "r²SCAN": 0.88}, "in_HSE06": {"net_spin_moment_mu_B": 0, "atoms": [{"atom": "O262", "bonds_angstrom": {"Hf46": 2.041, "Zr41": 2.101, "Hf37": 2.157}, "bond_angles_degrees": [104.3, 109.4, 145.4], "iao_charge": -0.79}, {"atom": "Hf37", "bonds_angstrom": {"O83": 2.074, "O80": 2.111, "O98": 2.117, "O107": 2.151, "O262": 2.157, "O118": 2.216, "O66": 2.24}, "iao_charge": 1.55, "iao_charge_in_the_clean_stack": 1.55}, {"atom": "O121", "bonds_angstrom": {"O241": 1.448, "Hf48": 2.139, "Zr41": 2.197}, "bond_angles_degrees": [76.8, 106.2, 121.2], "iao_charge": -0.4, "iao_charge_in_the_clean_stack": -0.8}, {"atom": "Zr41", "bonds_angstrom": {"O214": 2.086, "O92": 2.096, "O262": 2.101, "O120": 2.102, "O107": 2.144, "O190": 2.176, "O121": 2.197}, "iao_charge": 1.6, "iao_charge_in_the_clean_stack": 1.62}, {"atom": "O241", "bonds_angstrom": {"O121": 1.448, "Si165": 1.698, "Hf48": 2.292}, "bond_angles_degrees": [65.3, 111.3, 138.3], "iao_charge": -0.44, "iao_charge_in_the_clean_stack": -0.84}, {"atom": "Hf46", "bonds_angstrom": {"O243": 1.931, "O117": 2.015, "O262": 2.041, "O233": 2.131, "O225": 2.143, "O98": 2.432, "O103": 2.664}, "iao_charge": 1.56, "iao_charge_in_the_clean_stack": 1.56}], "new_bonds_angstrom": {"Hf37–O262": 2.16, "Zr41–O262": 2.1, "Hf46–O262": 2.04, "Hf48–O121": 2.14, "O121–O241": 1.45}, "broken_bonds_angstrom": {"Hf37–O121": 3.81, "Zr41–O241": 3.2, "Hf46–O121": 3.68}, "largest_move_of_a_host_atom_angstrom": {"within 5 Å": 2.39, "beyond": 0.27}, "included_correction_for_periodic_images_eV": 0.0, "near_atoms_angstrom": {"O262": [0.0, 0.0, 0.0], "Hf46": [0.69, -1.81, 0.65], "Zr41": [-0.18, 2.05, 0.45], "Hf37": [-1.33, -0.3, -1.67], "O107": [-1.94, 1.48, -0.64], "O121": [-1.38, 0.96, 1.93], "O98": [-1.01, -2.29, -1.03], "O92": [1.09, 2.16, -1.22], "O83": [0.51, -0.46, -2.63], "O214": [1.61, 1.78, 1.49], "O233": [2.27, -0.75, 1.6], "O243": [-0.9, -2.36, 1.6], "O103": [2.7, -1.01, -0.91], "Zr35": [2.21, 0.65, -2.06], "O118": [-3.05, -0.76, -0.37], "Si169": [2.29, 0.65, 2.4], "O117": [1.4, -3.19, -0.64], "Hf48": [-3.35, 0.81, 1.1], "O66": [-1.65, 1.21, -3.3], "O120": [-0.85, 3.75, -0.59], "O241": [-2.2, 1.66, 2.89], "O190": [-0.62, 3.48, 2.02], "O225": [1.58, -3.28, 1.93], "O80": [-2.76, -1.06, -3.02], "Si165": [-1.48, 3.13, 3.35]}}, "change of HSE06's formation energy in a cell of twice the area, eV": 0.0, "higher_forms_without_the_electronic_search": {"HSE06": [{"eV_higher": 0.03, "net_spin_moment_mu_B": 0, "new_bonds_angstrom": {"Hf37–O262": 2.17, "Zr41–O262": 2.09, "Zr42–O121": 2.22, "Hf46–O262": 2.06, "O121–O243": 1.45}, "broken_bonds_angstrom": {"Hf37–O121": 3.79, "Zr41–O121": 4.1}}], "r²SCAN": [{"eV_higher": 0.09, "net_spin_moment_mu_B": 0, "new_bonds_angstrom": {"Hf37–O262": 2.24, "Zr41–O262": 2.31, "Hf46–O262": 2.17, "O121–O262": 1.49}, "broken_bonds_angstrom": {"Hf37–O121": 3.07}}, {"eV_higher": 0.3, "net_spin_moment_mu_B": 0, "new_bonds_angstrom": {"Hf37–O262": 2.16, "Zr41–O262": 2.14, "Hf46–O262": 2.05, "O121–O243": 1.48}, "broken_bonds_angstrom": {"Hf37–O121": 4.4, "Zr41–O121": 4.08, "Hf46–O98": 2.9}}, {"eV_higher": 0.72, "net_spin_moment_mu_B": 0, "new_bonds_angstrom": {"Zr35–O262": 2.12, "Hf37–O262": 2.72, "Zr41–O262": 2.15, "Hf50–O92": 2.62, "O92–O262": 1.45}, "broken_bonds_angstrom": {"Zr41–O92": 2.94}}, {"eV_higher": 1.0, "net_spin_moment_mu_B": 0, "new_bonds_angstrom": {"Zr35–O262": 2.04, "Hf50–O262": 2.24, "O92–O262": 1.48}, "broken_bonds_angstrom": {"Zr35–O119": 3.23}}, {"eV_higher": 1.31, "net_spin_moment_mu_B": 2, "new_bonds_angstrom": {"Zr44–O262": 2.09, "Hf46–O262": 2.19, "Hf48–O250": 2.59, "Si169–O262": 1.62}, "broken_bonds_angstrom": {"Zr44–O233": 4.47, "Si169–O242": 2.58}}]}}, {"charge": "−1", "formation_energy_eV": {"HSE06": 3.72, "HISS": 4.28, "r²SCAN": 2.6}, "in_HSE06": {"net_spin_moment_mu_B": 1, "atoms": [{"atom": "O262", "bonds_angstrom": {"Si169": 1.631, "Zr44": 2.058, "Hf46": 2.141}, "bond_angles_degrees": [107.4, 112.4, 129.3], "iao_charge": -0.82}, {"atom": "O233", "bonds_angstrom": {"Si169": 1.779, "Hf46": 2.299}, "bond_angles_degrees": [96.2], "iao_charge": -0.51, "iao_charge_in_the_clean_stack": -0.86}, {"atom": "Zr44", "bonds_angstrom": {"O262": 2.058, "O250": 2.066, "O103": 2.097, "O97": 2.115, "O126": 2.135, "O119": 2.272, "O242": 2.338}, "iao_charge": 1.64, "iao_charge_in_the_clean_stack": 1.64}, {"atom": "Hf46", "bonds_angstrom": {"O243": 1.928, "O117": 2.065, "O121": 2.069, "O225": 2.116, "O262": 2.141, "O233": 2.299, "O98": 2.625}, "iao_charge": 1.56, "iao_charge_in_the_clean_stack": 1.56}, {"atom": "O103", "bonds_angstrom": {"Hf40": 2.017, "Zr35": 2.034, "Zr44": 2.097}, "bond_angles_degrees": [107.3, 116.7, 122.4], "iao_charge": -0.74, "iao_charge_in_the_clean_stack": -0.77}], "new_bonds_angstrom": {"Zr44–O262": 2.06, "Hf46–O262": 2.14, "Hf49–O250": 2.61, "Si169–O262": 1.63}, "broken_bonds_angstrom": {"Zr44–O233": 4.35, "Hf46–O103": 2.95}, "largest_move_of_a_host_atom_angstrom": {"within 5 Å": 2.19, "beyond": 0.16}, "hirshfeld_spins": {"O233": 0.78}, "hyperfine_couplings_MHz": [{"atom": "O233", "isotope": "O-17", "isotropic": -43.3, "principal_values": [-303.8, 85.9, 88.1]}, {"atom": "O121", "isotope": "O-17", "isotropic": -36.3, "principal_values": [-74.0, -17.7, -17.2]}, {"atom": "O254", "isotope": "O-17", "isotropic": -5.2, "principal_values": [-25.2, 4.8, 4.9]}, {"atom": "Si169", "isotope": "Si-29", "isotropic": 22.8, "principal_values": [21.6, 23.3, 23.4]}], "localised_orbitals": [{"eV": 3.3, "spin": "down", "filling": 0.0, "share_on_the_near_atoms": 0.94, "largest_shares": {"O233": 0.73}}], "included_correction_for_periodic_images_eV": 0.05, "near_atoms_angstrom": {"O121": [-0.09, -0.02, 0.08], "Hf46": [0.64, -1.8, 0.86], "Zr41": [-0.24, 2.06, 0.51], "Hf37": [-1.34, -0.29, -1.66], "O233": [0.34, -0.12, 2.4], "O107": [-1.96, 1.49, -0.61], "O92": [1.03, 2.16, -1.18], "O83": [0.5, -0.45, -2.59], "O98": [-1.09, -2.29, -1.05], "O214": [1.61, 1.77, 1.44], "O262": [2.45, -0.85, 1.52], "O103": [2.8, -0.93, -0.97], "Zr35": [2.22, 0.69, -2.05], "Si169": [2.02, 0.48, 2.36], "O118": [-3.08, -0.74, -0.4], "O243": [-0.93, -2.63, 1.59], "O117": [1.39, -3.1, -0.56], "O119": [3.66, 1.37, -0.43], "O225": [1.63, -3.24, 2.04], "Zr44": [4.23, -0.61, 0.53], "O242": [3.85, 1.01, 2.17], "Hf40": [3.21, -2.71, -1.82], "O126": [4.25, -2.7, 0.1], "O97": [5.63, -0.19, -1.01], "O250": [5.49, -1.41, 1.96]}}, "change of HSE06's formation energy in a cell of twice the area, eV": 0.01}, {"charge": "−2", "formation_energy_eV": {"HSE06": 5.25, "HISS": 6.44, "r²SCAN": 3.41}, "in_HSE06": {"net_spin_moment_mu_B": 0, "atoms": [{"atom": "O262", "bonds_angstrom": {"Si169": 1.631, "Zr44": 2.026, "Hf46": 2.203}, "bond_angles_degrees": [91.0, 128.5, 129.7], "iao_charge": -0.83}, {"atom": "Zr44", "bonds_angstrom": {"O262": 2.026, "O250": 2.046, "O103": 2.135, "O97": 2.155, "O242": 2.182, "O126": 2.212, "O119": 2.265}, "iao_charge": 1.64, "iao_charge_in_the_clean_stack": 1.64}, {"atom": "O233", "bonds_angstrom": {"Si169": 1.593, "Hf46": 2.057}, "bond_angles_degrees": [97.6], "iao_charge": -0.89, "iao_charge_in_the_clean_stack": -0.86}, {"atom": "Hf46", "bonds_angstrom": {"O243": 1.935, "O233": 2.057, "O121": 2.09, "O225": 2.11, "O117": 2.169, "O262": 2.203}, "iao_charge": 1.56, "iao_charge_in_the_clean_stack": 1.56}, {"atom": "O98", "bonds_angstrom": {"Zr31": 2.036, "Hf37": 2.093, "Zr42": 2.29}, "bond_angles_degrees": [105.7, 127.1, 127.2], "iao_charge": -0.8, "iao_charge_in_the_clean_stack": -0.81}, {"atom": "O103", "bonds_angstrom": {"Hf40": 2.005, "Zr35": 2.023, "Zr44": 2.135}, "bond_angles_degrees": [108.7, 115.0, 121.4], "iao_charge": -0.74, "iao_charge_in_the_clean_stack": -0.77}, {"atom": "Si169", "bonds_angstrom": {"O233": 1.593, "O254": 1.597, "O262": 1.631, "O214": 1.642}, "bond_angles_degrees": [97.9, 106.7, 111.4, 111.5, 113.1, 114.9], "iao_charge": 1.73, "iao_charge_in_the_clean_stack": 1.77}, {"atom": "O242", "bonds_angstrom": {"Si154": 1.636, "Zr44": 2.182, "Hf50": 2.265}, "bond_angles_degrees": [108.1, 123.5, 124.4], "iao_charge": -0.88, "iao_charge_in_the_clean_stack": -0.88}], "new_bonds_angstrom": {"Zr44–O262": 2.03, "Hf46–O262": 2.2, "Si169–O262": 1.63}, "broken_bonds_angstrom": {"Zr44–O233": 4.41, "Hf46–O98": 2.88, "Hf46–O103": 2.99, "Si169–O242": 2.76}, "largest_move_of_a_host_atom_angstrom": {"within 5 Å": 2.27, "beyond": 0.21}, "included_correction_for_periodic_images_eV": 0.2, "near_atoms_angstrom": {"O121": [-0.12, -0.08, -0.04], "Zr41": [-0.26, 2.01, 0.49], "Hf46": [0.6, -1.76, 0.98], "Hf37": [-1.36, -0.34, -1.68], "O107": [-1.99, 1.47, -0.6], "O233": [0.24, -0.45, 2.53], "O92": [1.0, 2.13, -1.18], "O83": [0.47, -0.48, -2.64], "O214": [1.53, 1.68, 1.55], "O98": [-1.24, -2.36, -1.16], "Si169": [1.63, 0.32, 2.48], "O262": [2.47, -0.78, 1.61], "O103": [2.75, -0.94, -0.92], "Zr35": [2.2, 0.66, -2.04], "O118": [-3.14, -0.77, -0.42], "O243": [-0.95, -2.82, 1.47], "O117": [1.34, -3.09, -0.56], "Zr42": [-2.66, -2.64, 0.61], "O119": [3.58, 1.37, -0.48], "O225": [1.64, -3.26, 2.04], "Zr44": [4.2, -0.52, 0.59], "Zr31": [-0.1, -3.79, -2.06], "Hf50": [3.22, 2.92, 0.97], "Hf40": [3.18, -2.71, -1.76], "O254": [2.23, 0.55, 3.94], "O242": [4.21, 1.16, 1.98], "O126": [4.25, -2.69, 0.15], "O97": [5.56, -0.21, -1.05], "O250": [5.59, -1.18, 1.94], "Si154": [5.24, 1.3, 3.25]}}, "change of HSE06's formation energy in a cell of twice the area, eV": -0.03, "higher_forms_without_the_electronic_search": {"r²SCAN": [{"eV_higher": 1.11, "net_spin_moment_mu_B": 0, "new_bonds_angstrom": {"Zr35–O262": 2.2, "Hf37–O262": 2.18, "Zr41–O262": 2.28, "Zr42–O121": 2.19, "Hf46–O262": 2.24, "Hf47–O243": 2.66, "Hf48–O121": 2.47}, "broken_bonds_angstrom": {"Zr41–O121": 3.13, "Hf46–O103": 3.05}}]}}], "charges_tried_and_not_held": {"HSE06": {"+2": "an electron lay in the stack's own empty states, wholly or in part"}, "r²SCAN": {"+2": "a hole lay in the stack's own filled states, wholly or in part"}}, "agreement_of_the_functionals": {"formation_energies_of_one_sign": "4 of 4"}, "run_times": ["r²SCAN relaxation in our DFT code, 21 runs (261 to 262 atoms): 148 to 1,250 s each on 16 vCPUs (AMD EPYC, AMD EPYC 9755, Intel Xeon, Intel Xeon 6975P-C).", "search of the defect's forms with the learned potential PET-MAD, 2 runs (262 atoms): 509 to 523 s each on 16 vCPUs (AMD EPYC).", "r²SCAN single point with a search for lower states in our DFT code, 6 runs (261 to 262 atoms): 239 to 1,386 s each on 16 vCPUs (AMD EPYC, Intel Xeon, Intel Xeon 6975P-C).", "r²SCAN rough single points on the proposed forms in our DFT code, 4 runs (262 atoms): 109 to 518 s each on 16 vCPUs (AMD EPYC, Intel Xeon).", "relaxations with a learned potential, and not DFT, 7 runs (262 atoms): 6 to 19 s each on one shared H100.", "HSE06 relaxation in our DFT code (261 atoms): 552 s on 16 vCPUs (AMD EPYC).", "HSE06 single point with a search for lower states in our DFT code (261 atoms): 51 s on one H200.", "HSE06 relaxation in our DFT code, 12 runs (262 to 523 atoms): 22 to 148 s each on one H100.", "HSE06 single point with a search for lower states in our DFT code, 6 runs (262 atoms): 52 to 60 s each on one H100.", "HISS single point with a search for lower states in our DFT code, 5 runs (261 to 262 atoms): 63 to 95 s each on one H100.", "TASK single point with a search for lower states in our DFT code, 4 runs (262 atoms): 16 to 19 s each on one H100.", "TASK single point with a search for lower states in our DFT code (261 atoms): 261 s on 16 vCPUs (AMD EPYC).", "r²SCAN relaxation in our DFT code (261 atoms): 34 s on one H100.", "HSE06 relaxation in our DFT code (522 atoms): 51 s on one H200."]}